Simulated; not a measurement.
{"formula": "Sc2(SeO3)3", "space_group": "P6_3/m", "property": "band gap under pressure", "method": {"name": "r²SCAN, from cells of slightly less and more volume with the shape and atoms relaxed, at 0 K", "program": "dft", "known_error": "In our tests of r²SCAN on nine mostly stiff crystals without moments, the gap's dE/d ln V was on average 1.0 eV from the measured one and its dE/dP 7 meV per GPa, though a soft crystal's error per GPa can be many times that."}, "notes": ["The remaining notes are on the crystal's structure and ground state.", "The gap in r²SCAN is typically 20 to 30% too narrow, by our tests."], "structure": {"cell": {"a": 8.187, "c": 7.671}, "sites": [["Sc", "4f", "1/3", "2/3", 0.0449], ["Se", "6h", 0.3018, 0.0319, 0.25], ["O", "6h", 0.1275, 0.509, 0.25], ["O", "12i", 0.1678, 0.7489, 0.5783]], "relaxed_in": "r²SCAN", "starting_structure": "a measured one from the Crystallography Open Database"}, "values": {"gap_slope_with_pressure_meV_per_GPa": 70.9, "gap_slope_with_log_volume_eV": -1.3, "least_direct_gap_slope_with_log_volume_eV": -1.48, "hydrostatic_bulk_modulus_GPa": 18.4}, "ground_state": {"method": "r²SCAN", "program": "dft", "energy_above_hull_meV_per_atom": 0, "band_gap_eV": 4.48, "magnetic_order": "none"}, "notes_on_the_results": {"notes": ["With 2% less and more volume (steps of 0.02 in ln V), and the shape and atoms relaxed, the pressure changes by +0.39 and −0.34 GPa, which is a bulk modulus of 18.4 GPa. Each 1% of volume changes a by 0.43% and c by 0.13%.", "The r²SCAN gap changes by +27 meV when squeezed and by −25 meV when stretched, so dE/d ln V is −1.30 eV and dE/dP is 70.9 meV per GPa.", "The least direct gap changes by +31 meV when squeezed and by −28 meV when stretched, so its dE/d ln V is −1.48 eV and its dE/dP is 80.2 meV per GPa."]}, "run_times": {"this_property": ["r²SCAN relaxation in a fixed cell, 5 runs (28 atoms, 5×5×5 k-mesh): from 8 s (1 step) to 22 s (7 steps) on 16 vCPUs (AMD EPYC), summing to 80 s.", "r²SCAN single point with band energies, 3 runs (28 atoms, 3×3×3 k-mesh, bands at 23 k-points): 7 to 8 s each on 16 vCPUs (AMD EPYC), summing to 23 s.", "Together these used 27 vCPU-minutes."]}}